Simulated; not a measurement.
{"step": "Co(acac)2* → Co(CH3C(O)CHC(CH2)O)(acac)* + H*", "covered_by": "N(CH3)2*, 4 in the cell, or 2.7 a nm²", "abbreviations": {"acac": "acetylacetonate, C5H7O2"}, "face": "CoSi₂(111)", "about": "Part of a network of reactions for the thermal atomic layer deposition of CoSi2 on itself. The slab was cut from the crystal at rev-vdW-DF2's lattice (a = 5.349 Å), and is 10.7 Å thick, with its lowest 50% of atoms held and Si outermost. In rev-vdW-DF2 it had the lowest surface energy of 18 endings of 9 low-index faces that aren't polar, each in its smallest cell, at chemical potentials midway between those of the film's equilibria with its two neighbouring solids. In rev-vdW-DF2's tests of this slab with Cl, CO and an adatom, a finer k-mesh than the energies' moved an energy of adsorption by up to 0.02 eV (1.6%), a wider cell (where the site was the same) by 0.01 eV (1.2%), and more held layers by 0.09 eV (7.5%), where the percentages are of those energies' mean size.", "method": "Plane-wave PAW DFT in our DFT code. rev-vdW-DF2 made the structures and vibrations, from starts that learned potentials proposed, and r²SCAN+rVV10, optB88-vdW and RPBE are single points on those structures. optB88-vdW is close kin to rev-vdW-DF2, so their agreement shows little. RPBE has no dispersion, so it binds large fragments too weakly, to the slab and to each other. A star marks what is adsorbed. Energies are electronic, with no zero-point energy unless they say so. PET-MAD ran with D3 dispersion. The slab is Co48Si96, with its lowest 72 atoms held, in a cell of 1.49 nm² by 30 Å, with a dipole correction. Its k-mesh is 2×2 shifted for structures and 3×3 shifted for energies, which are extrapolated from a Gaussian smearing of 0.2 eV. Each energy had a search for lower electronic states. rev-vdW-DF2's also tested for a magnet, and the other methods have spin only where it found one. In a bond or a structure the slab's atoms are marked (s) and the layer's (l), and z is from the slab's highest atom under the layer alone. Atoms count as bonded within 1.22 times the sum of their covalent radii plus 0.1 Å, and hollows of different stacking aren't told apart. Wavenumbers are with the slab held still, so by the reduced mass the stretch of a bond to one of its atoms is too low, by up to about half where that atom is much the lighter. The layer is held still too, so the stretch of a heavy atom's bond to one of its light atoms can be several times too low. The layer's copies are spectators, and whatever the equation names is added to them. Every structure has that same count, which stay whole on the slab but are arranged anew, and its energy is taken against the layer alone, as its own search arranged it, which needn't be the lowest way. What is added can squeeze the spectators into the rest of a small cell, which can cost more than on a wide face at this coverage. Only a metal atom that is added, bare or in a complex, may bond to spectators, and not if one of its ligands is their like. Any other bond to one counts as another species, and so as another step. Whether such a layer would form, or last at a process's temperature, isn't tested here. Each reactant and product is at its lowest found, in a cell of its own with the whole layer. But Co(acac)2* was sought by landing the free molecule, so a lower form may lie behind a barrier. A path may pass through such a form, and the values still count from the given one.", "the_layer_alone_in_rev-vdW-DF2": {"copies_by_their_bonds": {"N to 1 Co and 1 Si": 4}}, "search": "The learned potential PET-MAD began 18 scans and 40 guesses with the bonds half made, tried tops in 112 further arrangements of the spectators, and refined the lowest. DFT tried 3 of its lowest paths, and a lower one may exist. Moves between sites, of the spectators too, are taken to be faster than the step.", "known_errors": ["Against 15 barriers of small molecules on Ru, Rh, Ir and NiAl, derived from measurements (three are those of functionals that match molecular beams, one of them RPBE), the mean absolute error was 0.41 eV (46% of the mean size) in rev-vdW-DF2, 0.50 (55%) in r²SCAN+rVV10, 0.35 (39%) in optB88-vdW and 0.16 (18%) in RPBE. On average rev-vdW-DF2 put the 7 from the gas 0.56 eV (77%) too low, the 5 splittings on the surface 0.29 eV (31%) too low and the 3 recombinations 0.28 eV (22%) too high. In rev-vdW-DF2, 29 differences between them of over 0.2 eV (0.87 on average) were 58% off, and 86% had the right sign. So rev-vdW-DF2 missed our pass mark (0.2 eV and 25%, with differences under 50% off and 85% right in sign). RPBE met it. Trends between faces are barely tested. No measured case had a halogen, a precursor or a large ligand, or was on Mo or a silicide.", "In all 26 whole reactions that were checked against tabulated enthalpies (of metal halides, carbonyls and RuO₄), all four methods put the way from the gaseous precursor to the film too far uphill, by a mean 1.6 to 1.9 eV a molecule (47% to 57% of the mean size). Their spread doesn't show this error, and how it's shared among the steps is unknown.", "That check is of clean faces. Among spectators only two values were checked, water's binding among O on Ru and CO's barrier to burning among O on Rh (with 0.44 of a layer, against the measured 0.5), and the mean absolute error was 0.18 eV (20% of the mean size) in rev-vdW-DF2, 0.33 (37%) in r²SCAN+rVV10, 0.18 (21%) in optB88-vdW and 0.27 (30%) in RPBE. These are too few for a pass.", "A lower arrangement may exist. A fragment that is no step's reactant has seldom had such a start.", "Of 161 random states and tops on covered faces, a search twice as long from another seed found one lower by over 0.1 eV for 29 (18%), by 1.12 eV at most, and only a higher one for 25. It found one for 1 of the 2 that had none.", "In 14 random cases with no spin in the narrower cells, VASP's r²SCAN+rVV10 gave the saddles' heights over their two ends within 0.008 eV of this program's on average (1.0% of their mean size), and 0.04 eV at worst."], "outcome": "The top is a saddle that was converged on DFT's forces, with a negative curvature along its mode. DFT relaxations from its two sides gave the structures before and after it. Those could stop at 0.05 eV/Å, so either may be a shelf and no true minimum.", "top_above_the_reactants_eV": {"covered": {"rev-vdW-DF2": 0.83, "r²SCAN+rVV10": 0.82, "optB88-vdW": 0.91, "RPBE": 1.07, "range": "0.25 eV, 28% of their mean size (0.09 eV without RPBE)"}, "clean": {"rev-vdW-DF2": 0.48, "r²SCAN+rVV10": 0.68, "optB88-vdW": 0.41, "RPBE": 0.36}}, "top_above_the_free_molecule_eV": {"covered": {"rev-vdW-DF2": -0.74, "r²SCAN+rVV10": -0.53, "optB88-vdW": -0.98, "RPBE": 2.27, "range": "3.25 eV, 288% of their mean size (0.45 eV without RPBE)", "signs": "differ, but only by RPBE's"}, "clean": {"rev-vdW-DF2": -1.5, "r²SCAN+rVV10": -1.49, "optB88-vdW": -1.58, "RPBE": 1.04}}, "rise_of_the_top_from_the_clean_face_eV": {"rev-vdW-DF2": 0.76, "r²SCAN+rVV10": 0.95, "optB88-vdW": 0.6, "RPBE": 1.23, "range": "0.63 eV, 71% of their mean size (0.35 eV without RPBE)", "signs": "agree"}, "entrance": "PET-MAD pressed the molecule through the layer onto the slab and lifted it off in several ways, and DFT relaxed only the highest point of the lowest one or two, with the height of its centre held and springs that keep its bonds from stretching far, which can raise it. A point whose layer then moved by over 0.8 Å is passed over, so the easiest way in may be lower. It lay 3.0 Å from the slab, and at -0.41 eV against the free molecule in rev-vdW-DF2. So no clear barrier over the gas was seen, but the potential may hide one further in. The layer moved by up to 0.3 Å in that relaxation, so a point further in may lie higher.", "rates": {"about": "By transition-state theory, at kT/h over the highest in free energy of the top and the two sides, with no tunnelling, diffusion or count of equivalent paths. Where two fragments meet, a constant is per site, and is to be multiplied by both coverages. The adsorbate's atoms vibrate harmonically on a rigid slab, with imaginary modes and those under 50 cm⁻¹ raised to that, which understates the entropy of what is loosely bound. They leave out the layer's own vibrations and the entropy of its arrangements. The products apart have no energy here, so no rise to them is counted.", "°C": [200, 300, 400], "forward": {"rev-vdW-DF2_zero_point_change_to_the_top_eV": -0.16, "rev-vdW-DF2_prefactor_over_the_top_at_300_°C_per_s": "6.0e+11", "log10_rate_constant_per_s": {"rev-vdW-DF2": [4.6, 5.9, 6.8], "r²SCAN+rVV10": [4.7, 6.0, 6.9], "optB88-vdW": [3.8, 5.2, 6.2], "RPBE": [2.1, 3.8, 5.0], "range": [2.6, 2.2, 1.9], "range_without_RPBE": [0.9, 0.8, 0.7]}}, "from_the_gas": {"about": "Of an ideal gas that is trapped at every collision, and then either leaves or takes this step, on 15 sites a nm². It assumes a free way to where the path begins, which may be a ready hole in the layer, so the real chance may be orders of magnitude lower.", "collisions_per_site_and_s_at_10_Pa": [5000.0, 4600.0, 4200.0], "log10_chance_per_collision_if_the_way_in_is_free": {"rev-vdW-DF2": [0.0, -0.2, -1.0], "r²SCAN+rVV10": [-0.7, -1.7, -2.4], "optB88-vdW": [0.0, 0.0, 0.0], "RPBE": [-30.4, -26.3, -23.4], "range": [30.4, 26.3, 23.4], "range_without_RPBE": [0.7, 1.7, 2.4]}}}, "in_rev-vdW-DF2": {"apart": {"Co(acac)2*": "Co to 1 Co and 2 Si; O to 1 Si"}, "along_the_path": {"before": {"eV_against_the_top_on_the_structures_mesh": -0.83, "parting_C2–H3_Å": 1.11, "bonded": "Co to 1 Co and 2 Si; O to 1 Si"}, "top": {"eV_against_the_top_on_the_structures_mesh": 0.0, "parting_C2–H3_Å": 1.61, "bonded": "Co to 1 Co and 2 Si; H to 1 Co; O to 1 Si"}, "after": {"eV_against_the_top_on_the_structures_mesh": -0.35, "parting_C2–H3_Å": 2.77, "bonded": "Co to 1 Co and 2 Si; H to 1 Co and 1 Si; O to 1 Si"}}, "at_the_top": {"bonds_to_the_slab_Å": {"Co1–Si(s)": [2.47, 2.5], "Co1–Co(s)": [2.61], "H3–Co(s)": [1.81], "O7–Si(s)": [1.78]}, "own_bonds_Å": {"C2–C6": 1.4, "Co1–O7": 2.0, "C6–O7": 1.37, "C6–C8": 1.4, "C8–C10": 1.4, "C10–C11": 1.51, "Co1–O15": 2.01, "C10–O15": 1.28, "C16–C20": 1.5, "Co1–O21": 1.89, "C20–O21": 1.29, "C20–C22": 1.4, "C22–C24": 1.41, "C24–C25": 1.51, "Co1–O29": 1.99, "C24–O29": 1.27}, "bader_charge_e": -1.07, "bader_charges_e": {"Co1": 0.81, "C2": -0.11, "C6": 0.5, "O7": -1.28, "C8": -0.05, "C10": 0.77, "C11": 0.01, "O15": -1.11, "C16": 0.02, "C20": 0.74, "O21": -1.08, "C22": -0.07, "C24": 0.78, "C25": 0.01, "O29": -1.11}, "work_function_eV": {"the_layer_alone": 3.52, "with_it": 3.39}, "wavenumbers_cm-1": "1017i 62 68 75 81 84 92 108 112 126 135 151 169 180 206 216 228 229 240 252 258 275 310 321 344 415 423 434 490 540 548 584 591 625 644 645 668 712 748 749 881 895 927 932 933 960 979 998 1001 1004 1009 1011 1015 1019 1171 1178 1257 1289 1330 1337 1339 1341 1397 1410 1413 1419 1423 1427 1431 1447 1485 1502 1539 1543 2937 2941 2942 2997 2997 3002 3007 3031 3040 3040 3088 3102 3107", "to_the_nearest_spectators_Å": ["H4–H(l) 2.08", "H19–H(l) 2.23", "H14–H(l) 2.29"], "structure_Å": "Co1 0.00 0.00 1.68; C2 -4.17 0.29 2.31; H3 -4.22 1.14 0.93; H4 -4.89 0.65 3.04; H5 -4.45 -0.64 1.80; C6 -2.82 0.55 2.53; O7 -1.99 0.09 1.54; C8 -2.34 1.41 3.52; H9 -3.08 1.75 4.25; C10 -1.04 1.90 3.67; C11 -0.77 2.95 4.72; H12 0.21 2.76 5.19; H13 -1.55 2.97 5.49; H14 -0.73 3.94 4.25; O15 -0.02 1.54 2.97; C16 3.63 0.11 3.66; H17 4.02 -0.37 4.57; H18 3.62 1.21 3.82; H19 4.29 -0.09 2.81; C20 2.22 -0.32 3.35; O21 1.83 -0.02 2.16; C22 1.49 -0.97 4.35; H23 1.99 -1.16 5.29; C24 0.16 -1.41 4.20; C25 -0.51 -2.18 5.31; H26 0.05 -2.13 6.25; H27 -1.53 -1.79 5.46; H28 -0.61 -3.24 5.02; O29 -0.54 -1.23 3.15; Co(s) -0.42 -0.05 -0.89; Si(s) 0.62 -1.76 0.07; Si(s) 0.63 1.74 0.00; Co(s) -3.78 1.73 -0.72; Si(s) -2.56 -0.11 -0.14; H(l) -5.03 2.73 2.96; H(l) 4.95 -1.84 1.60; H(l) 1.17 4.40 3.04"}}, "notes": ["Each method takes the free molecule at its own lowest spin, with 1 unpaired electron in rev-vdW-DF2, but 3 in r²SCAN+rVV10. On the surface they all began from rev-vdW-DF2's spin, so one that favours another may bind it too weakly, by up to several tenths of an eV.", "In RPBE the reactant lies above the free molecule at this structure, so barriers and rates from that state mean little there."], "run_times": ["a search for a fragment's layers with the learned potential PET-MAD (234 atoms): 5,157 s on 16 vCPUs (AMD EPYC).", "anneals by molecular dynamics, and relaxations with a learned potential, and not DFT (180 atoms): 103 s on one shared H100.", "relaxations with a learned potential, and not DFT (180 atoms): 1 s on one shared H100.", "rev-vdW-DF2 relaxation of a slab in our DFT code, 4 runs (180 atoms): 101 to 228 s each on 16 vCPUs (AMD EPYC, Intel Xeon).", "rev-vdW-DF2 single point on a slab in our DFT code, with a search for lower electronic states, 3 runs (180 atoms): 62 to 1,088 s each on 16 vCPUs (AMD EPYC, Intel Xeon).", "a search for a fragment's poses with the learned potential PET-MAD (173 atoms): 4,195 s on 16 vCPUs (AMD EPYC).", "a search for a step's saddles with the learned potential PET-MAD, 2 runs (173 to 209 atoms): 2,762 to 3,933 s each on 16 vCPUs (AMD EPYC, Intel Xeon).", "a search for a fragment's poses among spectators with the learned potential PET-MAD (209 atoms): 4,075 s on 16 vCPUs (Intel Xeon).", "rev-vdW-DF2 search for a saddle and its ends in our DFT code, with the learned potential PET-MAD choosing the steps (209 atoms): 3,506 s on 16 vCPUs (AMD EPYC).", "r²SCAN+rVV10 single point on a slab in our DFT code, with a search for lower electronic states (180 atoms): 347 s on 16 vCPUs (AMD EPYC).", "optB88-vdW single point on a slab in our DFT code, with a search for lower electronic states (180 atoms): 307 s on 16 vCPUs (Intel Xeon).", "RPBE single point on a slab in our DFT code, with a search for lower electronic states (180 atoms): 82 s on 16 vCPUs (AMD EPYC).", "rev-vdW-DF2 single point on a slab in our DFT code, with a search for lower electronic states (209 atoms): 436 s on 32 vCPUs (AMD EPYC).", "r²SCAN+rVV10 single point on a slab in our DFT code, with a search for lower electronic states (209 atoms): 309 s on 32 vCPUs (AMD EPYC).", "optB88-vdW single point on a slab in our DFT code, with a search for lower electronic states (209 atoms): 62 s on 32 vCPUs (AMD EPYC).", "RPBE single point on a slab in our DFT code, with a search for lower electronic states (209 atoms): 137 s on 32 vCPUs (Intel Xeon).", "a run of our DFT code that needed more memory, 5 runs (209 atoms): 306 to 1,923 s each on 16 vCPUs (AMD EPYC, Intel Xeon).", "rev-vdW-DF2 force constants of an adsorbate by finite differences in our DFT code, 5 runs (209 atoms): 1,026 to 1,731 s each on 32 vCPUs (AMD EPYC)."]}